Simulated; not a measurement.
{"formula": "Sc2O3", "space_group": "Ia-3", "property": "point defect", "of": {"defect": "interstitial C"}, "method": {"name": "HSE06 supercell at one k-point, with the atoms relaxed from where r²SCAN left them after a search in PBEsol, and corrected for its size, with r²SCAN's changes of energy in a larger supercell of 160 atoms", "program": "VASP 6.6.1, with our DFT code for the band gap and the permittivities, and pydefect 0.10.1 for the correction", "known_error": "This sort of defect wasn't checked systematically, but donors' levels deeper than 0.1 eV were 0.3 eV from measured ones on average, and anion vacancies' 0.5 eV; those tests had no larger supercell and no relaxation in the hybrid. This method failed a later check on impurities of many sorts, though it would have passed without the cases in Ge. It missed 11 of 52 measured levels, and we allowed at most a fifth. With each missed one put at a band edge, it was off by 17% of the gap on average, and a guess of mid-gap by 24%. That leaves out 54 more, which it hadn't settled or hadn't been run for. Of the 33 in hosts other than Ge it missed 2, and was off by 9%, against that guess's 24%."}, "notes": ["Each charge's spin was chosen at a k-point that splits degenerate levels, and in PBEsol unless another came close there, so a higher one may be the true one. Only its likeliest places were calculated, so a lower one may have been missed. Only the nearest neighbours are listed, so longer bonds may be left out.", "The remaining notes are on the crystal's structure and ground state.", "The gap in r²SCAN is typically 20 to 30% too narrow, by our tests."], "caution": "Some of these results are doubtful; see the notes after them.", "values": {"host_band_gap_eV": 5.72, "stable_charges": [4, 2, 1, 0], "further_charges_may_be_stable": true, "transition_levels": [{"charges": "+4/+2", "above_valence_band_eV": 2.66, "below_conduction_band_eV": 3.05}, {"charges": "+2/+1", "above_valence_band_eV": 3.29, "below_conduction_band_eV": 2.42}, {"charges": "+1/0", "above_valence_band_eV": 3.78, "below_conduction_band_eV": 1.93}]}, "structure": {"cell": {"a": 9.836}, "sites": [["Sc", "8a", 0, 0, 0], ["Sc", "24d", 0.2859, 0, 0.25], ["O", "48e", 0.0955, 0.1415, 0.6312]], "relaxed_in": "r²SCAN", "starting_structure": "a measured one from the Crystallography Open Database"}, "ground_state": {"method": "r²SCAN", "program": "our DFT code", "energy_above_hull_meV_per_atom": 0, "magnetic_order": "none"}, "notes_on_the_results": {"notes": ["Charges from +4 to 0 were calculated, in a supercell of 80 atoms whose images lie 9.8 Å apart. There, at one mean-value k-point, away from Γ, VASP relaxed 22 defect structures with PBEsol, and then, with r²SCAN, the best at each charge that the defect held. A relaxation stops, often at its first step in the second functional, once it is predicted to gain under 4 meV more in the first or 8 meV in the second, and that gain is counted. One that runs out of steps may have up to 50 meV left. The size correction (after Kumagai and Oba) uses a static permittivity of 15.6.", "VASP then relaxed the perfect cell and five of the defect's structures in HSE06, on the same lattice. The perfect cell's atoms moved by up to 0.01 Å, which gained 0.01 eV, and the defect's structures were given the same moves beforehand. The valence-band top is the perfect cell's highest level, moved by r²SCAN's step from its k-point to the true top. The gap of 5.72 eV is HSE06's by our DFT code on r²SCAN's structure, plus the 0.02 eV by which relaxing widened it at the cell's k-point.", "With r²SCAN, VASP also relaxed the states that are stable or nearly so in a larger supercell, of 160 atoms whose images lie 13.9 Å apart, and corrected them likewise. That changed their energies by +0.03 eV at +4, +0.08 eV at +3, +0.08 eV at +2, 0.00 eV at +1 and −0.04 eV at 0. HSE06 wasn't run in that cell, and its energies at those charges are given the same changes.", "As the Fermi level rises through the gap, the defect's charge goes from +4 to +2, then +1, then 0. (+4/+2) lies 2.66 eV above the valence-band top and 3.05 eV below the conduction-band bottom. It takes more than one electron at once (negative U), and there the charge +3 lies 0.33 eV higher. (+2/+1) lies 3.29 eV above the valence-band top and 2.42 eV below the conduction-band bottom. (+1/0) lies 3.78 eV above the valence-band top and 1.93 eV below the conduction-band bottom. No negative state was found to be stable in the gap.", "Counting from the valence-band top, the study from r²SCAN's energies, in HSE06's gap of 5.70 eV on r²SCAN's structure, has (+4/+2) at 2.46 eV; (+2/+1) at 3.03 eV; (+1/0) at 3.65 eV.", "At a charge of +2, it has 2 O at 1.31 Å. At a charge of +1, with one unpaired electron and 49% of the atoms' spin on one C, it has 2 O at 1.40 Å. At a charge of 0, it has 2 O at 1.47 Å. At a charge of +4, it has 3 O at 1.28 Å, and one O atom has moved 0.9 Å towards it.", "The defect's own relaxation in HSE06 gained 0.03 eV at +4, 0.02 eV at +3, 0.02 eV at +2, 0.01 eV at +1 and 0.01 eV at 0.", "The following capture's numbers are only for information, and aren't settled, since one of its two states isn't counted as stable. At a charge of +3 the defect can capture a hole from the valence-band top, which frees 2.99 eV. The atoms then move, by 2.0 amu^½ Å in mass-weighted distance, and give 2.21 eV to phonons, so the emission peaks at 0.78 eV. Of that relaxation, 0.30 eV is the correction for the cell's size, mostly for the ions' polarisation beyond it. The motion and its forces are only those within the cell. By the forces that set off that motion, the phonons' mean energy is 92 meV, and so the Huang–Rhys factor is 24. That makes the band 1.06 eV wide at half its height in the cold, and 1.09 eV at 300 K. The two states' parabolas cross 0.07 eV up, which is the classical barrier to capture without light. Any error in HSE06's gap passes into these energies. This capture is at the level (+4/+3), 2.99 eV above the valence-band top and 2.72 eV below the conduction-band bottom. That isn't among the levels above, since the state at a charge of +3 misses being stable by 0.33 eV where it comes nearest. In that state, with one unpaired electron and 51% of the atoms' spin on one C, it has 3 O at 1.37 Å, and one O atom has moved 0.8 Å towards it.", "No run was made at a negative charge, since the search stops where PBEsol shows no level of the defect's own for more electrons, so such a state isn't ruled out.", "HSE06 often makes so wide a gap too narrow, by a few tenths of an eV or, in the widest, by over 2 eV, so levels may lie further from one edge or both than is given, and one just inside the true gap may be missed.", "The functionals r²SCAN, HSE06 and DD-RSH-CAM agree that this defect can turn positive (a donor level), and that it is stable at a charge of +4, +2, +1 and 0. A level counts here however deep it is, and needn't dope the crystal. Further charges may be stable in each. Of the levels that can be compared, (+4/+2) differs most: r²SCAN, HSE06 and DD-RSH-CAM put it 43%, 47% and 49% of the way up their gaps, and differ by 6% of the gap. These results aren't independent: each hybrid starts from r²SCAN's structures and spins and tries no other charge, and r²SCAN takes HSE06's band edges.", "Across a series of dopants between the atoms in this crystal, r²SCAN, HSE06 and DD-RSH-CAM mostly agree on the trend of the levels that all three give as values. Among 12 dopants, 86 pairs of those levels have the same charges and lie at least 5% of the gap apart in some functional, and all three put 81 of these pairs in the same order. That leaves out any level that one of them doesn't settle, on which they may agree less. On whether a dopant can turn positive, negative, both or neither anywhere in the gap, they agree for 13 of the 13 whose stable charges all three give.", "The remaining notes are on the crystal's structure and ground state.", "Only estimates put some other structures of this formula higher, so one may still be lower. They rest partly on a stored DFT result in ABINIT's r²SCAN, shifted by a fit to the scale of our DFT code's r²SCAN, and partly on a structure that a learned potential relaxed, and DFT didn't."]}, "run_times": {"this_property": ["Our DFT code, r²SCAN single point (40 atoms, 3×3×3 k-mesh): 9 s on 4 vCPUs (AMD EPYC).", "Our DFT code, HSE06 single point with band energies (40 atoms, 3×3×3 k-mesh, bands at 3 k-points): 2.1 min on 16 vCPUs (AMD EPYC).", "Our DFT code, r²SCAN single point with band energies (40 atoms, 4×4×4 k-mesh, bands at 4 k-points): 6 s on 16 vCPUs (AMD EPYC).", "Our DFT code, r²SCAN DFPT Γ-point phonons, permittivity and Born charges with their ground state (40 atoms, 3×3×3 k-mesh, further k-points of its own for the field's response): 77 s on 16 vCPUs (AMD EPYC).", "pydefect, finite-size charge corrections, 30 runs: 2 to 3 s each on 4 vCPUs, summing to 62 s.", "Its runs, timed or not, include those on the perfect crystal, and the semilocal search for the defect's structures."]}}